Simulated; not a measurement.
{"series": "Defects on O's site in In2O3, at a charge of +4, as scatterers of heat", "what_changes": "the guest", "about": "These values are gathered from the members' own records, and the series may have further members that aren't given here. A pair of members is compared in the methods that have both. The methods disagree on it if two put it in opposite orders, each by more than any stated margin, and it's otherwise too close to tell if one is within that margin. Signs are counted likewise. A percentage is null where the mean size is within the margin. Agreement between methods doesn't show that they're right.", "quantities": [{"quantity": "the thermal resistivity that 1e20 defects per cm³ add at 300 K, in m K/kW", "methods_and_checks": ["Each value is from VASP's force constants in that method, our T-matrix for one defect, and phono3py's Boltzmann equation, with our own sum over the three lowest branches. HSE06 and PBEsol take part of their force constants from r²SCAN, so the three aren't independent. Scattering by free carriers is left out, and for dopants that give them the measured added resistivity is typically four times r²SCAN's. For other impurities r²SCAN's is typically off by a factor of 1.6, either way. Both missed our pass mark of 1.5. Defects nearly always lower the conductivity, so the tally of signs says little here."], "members": [{"member": "C", "note": "It's rough in every method, for a reason that its own record gives. In r²SCAN the guest has moved 2.2 Å off the site of the O that it replaces, so it isn't a plain substitution, and is more like an interstitial beside a vacancy.", "r²SCAN": 44.2, "HSE06": 38.5, "PBEsol": 44.7}, {"member": "Si", "note": "In r²SCAN the guest has moved 2.7 Å off the site of the O that it replaces, so it isn't a plain substitution, and is more like an interstitial beside a vacancy.", "r²SCAN": 91.7, "HSE06": 87.9, "PBEsol": 99.1}, {"member": "Se", "note": "In r²SCAN the guest has moved 1.8 Å off the site of the O that it replaces, so it isn't a plain substitution, and is more like an interstitial beside a vacancy.", "r²SCAN": 73.8, "HSE06": 77.4, "PBEsol": 80.5}], "agreement": {"all methods": {"on_each_member's_sign": {"agree": 3, "disagree": 0}, "on_each_pair's_order": {"agree": 3, "disagree": 0}}, "HSE06 against r²SCAN": {"on_each_member's_sign": {"agree": 3, "disagree": 0}, "on_each_pair's_order": {"agree": 3, "disagree": 0}, "mean_difference": -1.97, "mean_absolute_difference_as_percent_of_the_mean_size": 6.2, "mean_absolute_difference_in_changes_between_members_as_percent_of_their_mean_size": 19.6}, "PBEsol against r²SCAN": {"on_each_member's_sign": {"agree": 3, "disagree": 0}, "on_each_pair's_order": {"agree": 3, "disagree": 0}, "mean_difference": 4.87, "mean_absolute_difference_as_percent_of_the_mean_size": 7.0, "mean_absolute_difference_in_changes_between_members_as_percent_of_their_mean_size": 14.5}}}, {"quantity": "the fall in the conductivity, as a mean over directions, at 300 K with 1e20 defects per cm³, in per cent", "methods_and_checks": ["Each value is from VASP's force constants in that method, our T-matrix for one defect, and phono3py's Boltzmann equation, with our own sum over the three lowest branches. HSE06 and PBEsol take part of their force constants from r²SCAN, so the three aren't independent. Scattering by free carriers is left out, and for dopants that give them the measured added resistivity is typically four times r²SCAN's. For other impurities r²SCAN's is typically off by a factor of 1.6, either way. Both missed our pass mark of 1.5. Defects nearly always lower the conductivity, so the tally of signs says little here."], "members": [{"member": "C", "note": "It's rough in every method, for a reason that its own record gives. In r²SCAN the guest has moved 2.2 Å off the site of the O that it replaces, so it isn't a plain substitution, and is more like an interstitial beside a vacancy.", "r²SCAN": 36.3, "HSE06": 32.1, "PBEsol": 35.3}, {"member": "Si", "note": "In r²SCAN the guest has moved 2.7 Å off the site of the O that it replaces, so it isn't a plain substitution, and is more like an interstitial beside a vacancy.", "r²SCAN": 54.1, "HSE06": 51.9, "PBEsol": 54.7}, {"member": "Se", "note": "In r²SCAN the guest has moved 1.8 Å off the site of the O that it replaces, so it isn't a plain substitution, and is more like an interstitial beside a vacancy.", "r²SCAN": 48.7, "HSE06": 48.7, "PBEsol": 49.6}], "agreement": {"margin": 1.0, "all methods": {"on_each_member's_sign": {"agree": 3, "disagree": 0}, "on_each_pair's_order": {"agree": 3, "disagree": 0}}, "HSE06 against r²SCAN": {"on_each_member's_sign": {"agree": 3, "disagree": 0}, "on_each_pair's_order": {"agree": 3, "disagree": 0}, "mean_difference": -2.13, "mean_absolute_difference_as_percent_of_the_mean_size": 4.6, "mean_absolute_difference_in_changes_between_members_as_percent_of_their_mean_size": 23.6}, "PBEsol against r²SCAN": {"on_each_member's_sign": {"agree": 3, "disagree": 0}, "on_each_pair's_order": {"agree": 3, "disagree": 0}, "mean_difference": 0.167, "mean_absolute_difference_as_percent_of_the_mean_size": 1.8, "mean_absolute_difference_in_changes_between_members_as_percent_of_their_mean_size": 10.7}}}, {"quantity": "the guest's mean stiffness against being moved alone, as a change in per cent from that of the atom that it replaces", "methods_and_checks": ["Each value is from VASP's force constants in that method, our T-matrix for one defect, and phono3py's Boltzmann equation, with our own sum over the three lowest branches. HSE06 and PBEsol take part of their force constants from r²SCAN, so the three aren't independent. Scattering by free carriers is left out, and for dopants that give them the measured added resistivity is typically four times r²SCAN's. For other impurities r²SCAN's is typically off by a factor of 1.6, either way. Both missed our pass mark of 1.5."], "members": [{"member": "C", "note": "It's rough in every method, for a reason that its own record gives. In r²SCAN the guest has moved 2.2 Å off the site of the O that it replaces, so it isn't a plain substitution, and is more like an interstitial beside a vacancy.", "r²SCAN": 209.0, "HSE06": 234.0, "PBEsol": 228.0}, {"member": "Si", "note": "In r²SCAN the guest has moved 2.7 Å off the site of the O that it replaces, so it isn't a plain substitution, and is more like an interstitial beside a vacancy.", "r²SCAN": 281.0, "HSE06": 284.0, "PBEsol": 274.0}, {"member": "Se", "note": "In r²SCAN the guest has moved 1.8 Å off the site of the O that it replaces, so it isn't a plain substitution, and is more like an interstitial beside a vacancy.", "r²SCAN": 73.0, "HSE06": 86.0, "PBEsol": 69.0}], "agreement": {"margin": 2.0, "all methods": {"on_each_member's_sign": {"agree": 3, "disagree": 0}, "on_each_pair's_order": {"agree": 3, "disagree": 0}}, "HSE06 against r²SCAN": {"on_each_member's_sign": {"agree": 3, "disagree": 0}, "on_each_pair's_order": {"agree": 3, "disagree": 0}, "mean_difference": 13.7, "mean_absolute_difference_as_percent_of_the_mean_size": 7.3, "mean_absolute_difference_in_changes_between_members_as_percent_of_their_mean_size": 10.6}, "PBEsol against r²SCAN": {"on_each_member's_sign": {"agree": 3, "disagree": 0}, "on_each_pair's_order": {"agree": 3, "disagree": 0}, "mean_difference": 2.67, "mean_absolute_difference_as_percent_of_the_mean_size": 5.3, "mean_absolute_difference_in_changes_between_members_as_percent_of_their_mean_size": 12.5}}}]}